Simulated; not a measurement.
{"formula": "C6H9NO5S", "space_group": "P2_1", "property": "effective masses", "method": {"name": "r²SCAN+rVV10 without spin–orbit coupling or phonons, as the bare bands' conductivity masses, averaged over each edge's carriers at 300 K", "program": "The DFT code and BoltzTraP2 26.3.1"}, "notes": ["A carrier's mass is the harmonic mean over directions.", "The distance to the next band is the least at one k-point, among the states within 0.1 eV of the edge.", "A density-of-states mass gives the effective density of states at 300 K, and can lie under the conductivity mass where a band isn't parabolic.", "Values are capped at 50 mₑ. A heavier mass is only rough, and the interpolation's noise can make it far too light.", "Coordinates of k are in the reciprocal axes of the conventional cell.", "The remaining notes are on the crystal's structure and ground state.", "In a crystal of molecules, the gap in r²SCAN+rVV10 was typically 35 to 45% narrower than by G₀W₀ in our tests."], "values": {"electron_mass_mₑ": 3.4, "electron_masses_by_direction_mₑ": {"along b": 1.2, "at 8° from a": 22, "at 8° from the normal to the ab plane": 37}, "electron_density_of_states_mass_mₑ": 5.7, "effective_density_of_conduction_states_at_300_K_per_cm3": 3.5e+20, "conduction_bottom_at": "zone-boundary point k = (0.5, 0, −0.5)", "distance_to_the_next_conduction_band_eV": 0.19, "hole_mass_mₑ": 14, "hole_masses_by_direction_mₑ": {"along b": 7.8, "along a": 12, "normal to the ab plane": "over 50"}, "hole_density_of_states_mass_mₑ": 10, "effective_density_of_valence_states_at_300_K_per_cm3": 8e+20, "valence_top_at": "zone-boundary point k = (0, 0, 0.5)", "distance_to_the_next_valence_band_eV": 0.03}, "structure": {"cell": {"a": 7.166, "b": 5.679, "c": 9.857, "beta": 99.15}, "sites": [["C", "2a", 0.1607, -0.0158, 0.3602], ["C", "2a", 0.178, 0, 0.5022], ["C", "2a", 0.2293, 0.1648, 0.2871], ["C", "2a", 0.2636, 0.1976, 0.5691], ["C", "2a", 0.3129, 0.3626, 0.3529], ["C", "2a", 0.3299, 0.38, 0.4948], ["H", "2a", 0.0937, 0.8317, 0.3069], ["H", "2a", 0.0848, 0.0743, 0.0967], ["H", "2a", 0.1269, 0.86, 0.5615], ["H", "2a", 0.2076, 1.0201, 0.8103], ["H", "2a", 0.2271, 0.2994, 0.0893], ["H", "2a", 0.3254, 0.3642, 0.7439], ["H", "2a", 0.3193, 0.0299, 0.113], ["H", "2a", 0.3682, 0.5002, 0.294], ["H", "2a", 0.3958, 0.5331, 0.5479], ["O", "2a", 0.1589, 0.5113, 0.9493], ["O", "2a", 0.1503, 0.9081, 0.8708], ["O", "2a", 0.2827, 0.206, 0.7083], ["O", "2a", 0.3742, 0.6352, 0.7941], ["O", "2a", 0.4238, 0.768, 0.0323], ["N", "2a", 0.2161, 0.141, 0.1389], ["S", "2a", 0.288, 0.6939, 0.9147]], "relaxed_in": "r²SCAN+rVV10", "starting_structure": "a measured one from the Crystallography Open Database"}, "ground_state": {"method": "r²SCAN+rVV10", "program": "dft", "energy_above_hull_meV_per_atom": 155, "magnetic_order": "none"}, "notes_on_the_results": {"notes": ["Holes, whose edge lies at the zone-boundary point k = (0, 0, 0.5): 7.78 mₑ along b, 12.1 along a and 180 normal to the ab plane, with a harmonic mean of 13.9. Their density-of-states mass, with all bands and valleys, is 10.1 mₑ. At the edge's own wavevector, the next band lies 0.21 eV lower. Among the states within 0.1 eV of the edge, that vertical distance falls to about 0.03 eV.", "The remaining notes are on the crystal's structure and ground state.", "Its volume ends 6% smaller than in the measured structure from which it began. The calculation leaves out thermal and zero-point expansion."], "on_the_method": {"known_error": "We have no test on crystals of molecules or on bands as narrow as its electrons' and holes', whose masses depend strongly on the functional, and whose real carriers often hop as small polarons."}}, "run_times": {"this_property": ["r²SCAN+rVV10 single point with band energies, 6 runs (44 atoms, 24 k-points): from 7 s (bands at 1 k-point) to 66 s (bands at 210 k-points) on 16 vCPUs, summing to 3.9 min.", "BoltzTraP2, band interpolation and Boltzmann transport (44 atoms, 4 bands, 474 irreducible k-points): 5 s on 4 vCPUs (AMD EPYC).", "Together these used 62 vCPU-minutes."]}}